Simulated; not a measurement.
{"formula": "AgTaO3", "space_group": "R-3c", "property": "relaxed structure and formation energy", "method": {"name": "r²SCAN", "program": "dft", "known_error": "On oxides and halides in our tests, it missed measured formation enthalpies by 0.07 eV per atom and volumes by 1% on average. Its competing phases and elements may have used any of our builds. Put on one zero, their energies agreed within 0.13 meV per atom in nine of ten, but about one magnetic run in fifty ended in another state."}, "notes": ["A learned potential took the relaxation's first steps, and DFT finished it. No distortion of lower symmetry was looked for, except any that an order of spins or orbitals brings, so the crystal may be unstable against one.", "The values with spin–orbit coupling rest on a further run, with no atom moved. All the others leave it out.", "The hull is built from a list of measured and predicted phases of these elements, in the same method. Most of those were relaxed by a learned potential and then loosely by DFT, which in a few left the potential's cell as it was.", "In our tests the cohesive energies of 22 transition metals missed by 0.4 eV per atom on average, and a compound carries its elements' errors in proportion.", "The formation energy is relative to fcc Ag, bcc Ta and O₂ molecules.", "r²SCAN puts Cu's and Ag's filled d levels too high, so such a compound's gap is typically 0.8 to 1.5 eV too narrow, and can close."], "structure": {"cell": {"a": 5.522, "c": 13.763}, "sites": [["Ag", "6a", 0, 0, 0.25], ["Ta", "6b", 0, 0, 0], ["O", "18e", 0.442, 0, 0.25]], "relaxed_in": "r²SCAN", "before_relaxation": {"source": "a calculated one from the Materials Project", "space_group": "R-3c", "cell": {"a": 5.576, "c": 13.933}, "sites": [["Ag", "6a", 0, 0, 0.25], ["Ta", "6b", 0, 0, 0], ["O", "18e", 0.4435, 0, 0.25]]}}, "values": {"formation_energy_eV_per_atom": -2.232, "energy_above_hull_meV_per_atom": 0, "cohesive_energy_eV_per_atom": 6.1, "band_gap_eV": 2.31, "gap_is_direct": false, "least_direct_gap_eV": 2.39, "density_g_per_cm3": 9.23, "volume_Å3_per_atom": 12.11, "magnetic_order": "none", "formation_energy_with_spin_orbit_eV_per_atom": -2.226, "band_gap_with_spin_orbit_eV": 2.25, "least_direct_gap_with_spin_orbit_eV": 2.25, "dimensions_of_bonding": 3, "is_polar": false, "nearest_neighbours_Å": {"Ta–O": 1.99, "Ag–O": 2.44}, "neighbours": {"Ag": "9 O (3 at 2.44 and 6 at 2.81 Å) [3 more O at 3.08 Å]", "Ta": "6 O at 1.99 Å [TaO₆ octahedron]", "O": "2 Ta at 1.99 Å (161° apart) and 3 Ag (1 at 2.44 and 2 at 2.81 Å)"}, "shortest_distances_of_other_pairs_Å": {"Ag–Ta": 3.39, "Ag–Ag": 3.93, "Ta–Ta": 3.93}, "lowest_mixture_of_other_formulas": [{"formula": "Ag2Ta4O11", "space_group": "R-3c", "share_of_atoms": 0.85, "formation_energy_eV_per_atom": -2.598, "structure_is_from": "the Materials Project"}, {"formula": "Ag2O", "space_group": "Pn-3m", "share_of_atoms": 0.15, "formation_energy_eV_per_atom": -0.148, "structure_is_from": "the Materials Project"}], "energy_above_that_mixture_meV_per_atom": -1}, "measured": ["Measured at an unlisted temperature, in space group R3c: a = 5.528 Å and c = 13.716 Å (Zeitschrift für Kristallographie 177, 53, 1986; COD 8103400). The relaxed volume is 0.1% larger. The relaxed crystal is more symmetric than the measured one: its cell's shape differs by strains of up to 0.3%, and its atoms are displaced by up to 0.05 Å.", "Measured on AgTaO3 (perovskite type): density 9.244 g/cm³ (X-ray cell volume).", "Measured on TaAgO3 (R3c): volume 12.10 Å³/atom (diffraction)."], "notes_on_the_results": {"notes": ["Through its 9 O, Ag shares faces with 2 Ta, edges with 6 Ag and 6 Ta, and corners with 6 Ag. Through its 6 O, Ta shares faces with 2 Ag, edges with 6 Ag, and corners with 6 Ta (Ta–O–Ta 161°).", "Another structure of this formula, one from the Materials Project in space group Pm-3m, lies 17 meV per atom above the crystal.", "The relaxed crystal is itself among the listed phases, one from the Materials Project, and the Materials Project or the COD lists a sample in its space group.", "No moments survive from a start with parallel spins.", "The band gap is indirect, from a point near k = (0.53, 0, 0.11) to the zone-boundary point k = (0, 0.5, 1). The least direct gap lies at the zone-boundary point k = (0, 0.5, 1). Here k is in the reciprocal axes of the conventional cell."]}, "run_times": {"relaxation_and_ground_state": ["The learned potential PET-MAD, first guess at the structure, which DFT may not use (10 atoms): 15 s on 4 vCPUs (AMD EPYC).", "r²SCAN single point, 3 runs (10 atoms): from 6 s (7×7×7 k-mesh) to 8 s (4×4×4 k-mesh, spin-polarised) on 4 vCPUs, summing to 20 s.", "r²SCAN relaxation (10 atoms, 4×4×4 k-mesh, 6 steps): 14 s on 4 vCPUs (Intel Xeon).", "r²SCAN single point with band energies, 2 runs (10 atoms, 4×4×4 k-mesh): 3 s (bands at 18 k-points) and 6 s (bands at 62 k-points) on 4 vCPUs (AMD EPYC).", "r²SCAN+SOC single point with band energies (10 atoms, 4×4×4 k-mesh, bands at 10 k-points): 12 s on 4 vCPUs (Intel Xeon).", "Together these used 4.7 vCPU-minutes."]}}